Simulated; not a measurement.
{"formula": "BaY2Mg3", "space_group": "P4/mmm", "property": "Bader charges", "method": {"name": "r²SCAN, with Bader's analysis of the density", "program": "our DFT code", "known_error": "In our tests on over 100 crystals, our DFT code's and VASP's mean charges of an element differed by 0.01 e in the median, and by about 0.3 e at most, in perchlorates, where our DFT code's match a calculation with all the electrons."}, "notes": ["Sites are numbered by element in the order of the structure's list, and are given only where an element's atoms differ by 0.05 e or more.", "A Bader charge is not an oxidation state: in a salt it's usually smaller, and in an alloy it also counts how the atoms share the space.", "Our own script averages the atoms' charges, and gives any maximum of the density on a bond between two like atoms of a non-metal or metalloid to those atoms.", "Electrons between the atoms, as in an electride, count as an atom's unless the density has a maximum there."], "structure": {"cell": {"a": 3.921, "c": 12.354}, "sites": [["Ba", "1a", 0, 0, 0], ["Y", "2g", 0, 0, 0.3522], ["Mg", "1d", 0.5, 0.5, 0.5], ["Mg", "2h", 0.5, 0.5, 0.2068]], "relaxed_in": "r²SCAN", "starting_structure": "a calculated one from the Alexandria database"}, "values": {"mean_charges_e": {"Ba": 0.84, "Y": 0.96, "Mg": -0.92}, "charges_of_unlike_sites_e": {"Mg1": -0.83, "Mg2": -0.96}, "mean_basin_volumes_Å3": {"Ba": 34.6, "Y": 25.0, "Mg": 35.1}}, "ground_state": {"method": "r²SCAN", "program": "our DFT code", "energy_above_hull_meV_per_atom": 35, "magnetic_order": "none"}, "run_times": {"this_property": ["Our DFT code, r²SCAN single point with Bader charges (6 atoms, 486 k-points): 13 s on 4 vCPUs (AMD EPYC)."]}}